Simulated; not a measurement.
{"formula": "Cu3ZnW4O16", "space_group": "P1", "property": "magnetic ground state among collinear orders", "method": {"name": "r²SCAN", "program": "dft", "known_error": "On insulators without a U in our tests, it told rightly whether a magnet has a net moment or is an antiferromagnet in 124 of 135, missed measured ordered moments by 0.4 μB on average, and gave an order to 9 of 22 that really have none. Its competing phases and elements may have used any of our builds. Put on one zero, their energies agreed within 0.13 meV per atom in nine of ten, but about one magnetic run in fifty ended in another state."}, "notes": ["The moments are spins alone, and a site's is that within a sphere whose radius is about 0.4 of its atom's shortest bond.", "A label such as Cu1 counts that element's sites, in the structure's order.", "The values with spin–orbit coupling rest on a further run, with no atom moved and the spins started along c. All the others leave it out."], "caution": "Some of these results are doubtful; see the notes after them.", "values": {"magnetic_order": "antiferromagnetic", "kind_of_order_is_decided_in_this_method": true, "net_moment_μB_per_formula_unit": 0.0, "site_moments_μB": {"Cu1": [0.69, -0.69], "Cu2": [0.68, -0.68], "Cu3": [0.69, -0.69], "O1": [0.11, -0.11], "O2": [0.05, -0.05], "O3": [0.05, -0.05], "O4": [0.04, -0.04], "O6": [0.05, -0.05], "O10": [0.06, -0.06], "O12": [0.06, -0.06], "O14": [0.04, -0.04], "O15": [0.05, -0.05], "O16": [0.1, -0.1]}, "with_spin_orbit": {"sizes_of_spin_moments_μB": {"Cu": 0.68}}, "without_it_on_the_same_k_points": {"sizes_of_spin_moments_μB": {"Cu": 0.69}}, "list_of_orders": [{"order": "the ground state's order (spins opposed in none of the Cu1–Cu2 pairs at 2.98 Å, all at 3.14 Å, none of the Cu1–Cu1 pairs at 4.70 Å, none of the Cu1–Cu3 pairs at 5.82 Å and all at 5.86 Å)", "energy_meV_per_magnetic_atom": -10.1}, {"order": "spins opposed in none of the Cu1–Cu2 pairs at 2.98 Å, none at 3.14 Å, all of the Cu1–Cu1 pairs at 4.70 Å, none of the Cu1–Cu3 pairs at 5.82 Å and none at 5.86 Å", "energy_meV_per_magnetic_atom": -9.5}, {"order": "spins opposed in none of the Cu1–Cu2 pairs at 2.98 Å, all at 3.14 Å, none of the Cu1–Cu1 pairs at 4.70 Å, none of the Cu1–Cu3 pairs at 5.82 Å and none at 5.86 Å", "energy_meV_per_magnetic_atom": -9.5}, {"order": "spins opposed in all of the Cu1–Cu2 pairs at 2.98 Å, none at 3.14 Å, all of the Cu1–Cu1 pairs at 4.70 Å, none of the Cu1–Cu3 pairs at 5.82 Å and none at 5.86 Å", "energy_meV_per_magnetic_atom": -9.2}, {"order": "parallel spins", "energy_meV_per_magnetic_atom": 0}]}, "structure": {"cell": {"a": 4.697, "b": 4.877, "c": 11.68, "alpha": 88.34, "beta": 83.64, "gamma": 87.63}, "sites": [["Cu", "1a", 0, 0, 0], ["Cu", "1a", 0.0041, 0.4908, 0.8417], ["Cu", "1a", 0.9867, 0.9935, 0.5019], ["Zn", "1a", 0.9829, 0.4792, 0.3288], ["W", "1a", 0.47, 0.4955, 0.5837], ["W", "1a", 0.4933, 0.5085, 0.0843], ["W", "1a", 0.5155, 0.9894, 0.7581], ["W", "1a", 0.512, -0.0034, 0.2609], ["O", "1a", 0.2338, 0.1486, 0.8623], ["O", "1a", 0.2319, 0.145, 0.3643], ["O", "1a", 0.2355, 0.664, 0.4923], ["O", "1a", 0.2566, 0.6777, 0.995], ["O", "1a", 0.2733, 0.1885, 0.6268], ["O", "1a", 0.279, 0.6717, 0.7306], ["O", "1a", 0.2887, 0.6858, 0.2293], ["O", "1a", 0.2923, 0.2024, 0.1276], ["O", "1a", 0.7112, 0.2966, 0.7184], ["O", "1a", 0.7045, 0.8136, 0.6119], ["O", "1a", 0.7223, 0.3092, 0.2225], ["O", "1a", 0.7252, 0.822, 0.1136], ["O", "1a", 0.7442, 0.8271, 0.3512], ["O", "1a", 0.7503, 0.8153, 0.8476], ["O", "1a", 0.7537, 0.3349, 0.4844], ["O", "1a", 0.7716, 0.3439, 0.9823]], "relaxed_in": "r²SCAN", "starting_structure": "a calculated one from the Materials Project"}, "ground_state": {"method": "r²SCAN", "program": "dft", "energy_above_hull_meV_per_atom": 7}, "notes_on_the_results": {"notes": ["By their coarse meshes of k-points, the list's energies can be several meV off.", "Spins are parallel out to 2.98 Å, and opposed in all of the Cu1–Cu2 pairs at 3.14 Å.", "This is the lowest state found from 33 collinear starts. The list's distances and energies, per Cu, are from rougher runs with fewer k-points, on the structure relaxed from parallel spins. With the two compared states relaxed and with the full k-points, this state lies 10.3 meV per Cu below parallel spins. The list leaves out further states, from −8.8 up.", "Without a U, the gap in r²SCAN of a compound with moments on an open d shell can be several times too narrow."]}}